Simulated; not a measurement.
{"formula": "Sr3RhTi2O9", "space_group": "P-3m1", "property": "magnetic ordering temperature, exchange couplings and magnons", "method": {"name": "r²SCAN linear response, with a classical Monte Carlo", "program": "The DFT code and UppASD 6.0.2"}, "notes": ["These values belong to the calculated collinear order, which may well not be the real one, and another order would have others.", "The spins are turned slightly, with all the electrons free to relax, and the energy is mapped on E = −Σ J e·e over pairs of unit vectors, so a positive J favours parallel spins.", "The Curie–Weiss temperature is much rougher than an ordering temperature, and can have the wrong sign where couplings compete.", "A coupling's neighbours are the number of such pairs that an atom of its first site has, on average.", "The remaining notes are on the crystal's structure and ground state.", "Without a U, r²SCAN can turn an insulating oxide or halide with moments into a metal.", "r²SCAN can give a metal moments that are too large, or that the real one lacks, and can choose the wrong order."], "caution": "Some of these results are doubtful; see the notes after them.", "values": {"curie_temperature_K": 199, "mean_field_temperature_K": 311, "curie_weiss_temperature_K": 311, "model_keeps_the_order": true, "magnon_bandwidth_meV": 282, "spin_wave_stiffness_meV_Å2": 620, "exchange_stiffness_pJ_per_m": 1.4, "mean_spins_with_what_they_induce_μB": {"Rh": 1.0}, "chief_couplings": [{"pair": "Rh–Rh", "distance_Å": 5.52, "neighbours": 6, "J_meV": 13.7}, {"pair": "Rh–Rh", "distance_Å": 8.74, "neighbours": 12, "J_meV": 0.29}, {"pair": "Rh–Rh", "distance_Å": 9.57, "neighbours": 6, "J_meV": -2.4}, {"pair": "Rh–Rh", "distance_Å": 11.05, "neighbours": 6, "J_meV": 1.6}]}, "structure": {"cell": {"a": 5.525, "c": 6.774}, "sites": [["Sr", "1a", 0, 0, 0], ["Sr", "2d", "1/3", "2/3", 0.3341], ["Rh", "1b", 0, 0, 0.5], ["Ti", "2d", "1/3", "2/3", 0.8336], ["O", "3e", 0.5, 0, 0], ["O", "6i", 0.1678, 0.8322, 0.6684]], "relaxed_in": "r²SCAN", "starting_structure": "a calculated one from the Alexandria database"}, "ground_state": {"method": "r²SCAN", "program": "dft", "energy_above_hull_meV_per_atom": 0, "magnetic_order": "ferromagnetic"}, "notes_on_the_results": {"notes": ["An oxide or a halide without a gap is often a false metal, whose couplings can be far from the real crystal's.", "In this calculation it is a metal.", "All of one atom's couplings add up to: Rh +80.3 meV. The model fades them out between 12 and 24 Å, and each sum is of the faded ones, though the chief couplings are given whole.", "In the model this order is stable against every small turn, so no spiral, canting or other order lies lower.", "Moments this small change their size as they turn, which the model leaves out, so the temperatures may be wrong by a factor of two or more.", "The magnons are from linear spin-wave theory without anisotropy. Their stiffness is the geometric mean of three principal values that run from 180 to 1100 meV Å². The higher magnons would be broadened by the electrons' spin flips. The model holds these small moments at a fixed size, so its magnons may be far off.", "The response is on a k-mesh of 486 points, with a smearing of 0.1 eV.", "A metal's distant couplings converge slowly. In our test on 142 metals of up to 16 atoms, by the force theorem, a k-mesh 1.5 times as fine, with the couplings faded out by 36 Å, changed the mean-field temperature by a median 1%. It changed those stiffnesses and magnon speeds that we would give as values by a median 3%, and one in ten by over 14%, and it reversed the order's stability against small turns in 9 of the metals.", "The remaining notes are on the crystal's structure and ground state.", "The Rh ions lie on a symmetry axis and, by a rough count from the net moment, may have their d level partly filled. Uniform strains that split it led to no clearly lower state, but no run started from a Jahn–Teller distortion that alternates from ion to ion. So r²SCAN could have missed a gap that needs such a distortion, or an order of the orbitals or charges.", "The ground state's Fermi level lies about 0.2 eV below a gap of about 1.8 eV, with 1 hole between them for every 15 atoms.", "The ground state leaves out spin–orbit coupling, which is strong on Rh, and can change or remove the moments, and with them the order and any gap."]}, "run_times": {"this_property": ["r²SCAN single point (15 atoms, 100 k-points, spin-polarised, light settings): 11 s on 4 vCPUs (AMD EPYC).", "r²SCAN single point with exchange couplings (15 atoms, 486 k-points, spin-polarised): 5.0 min on 8 vCPUs (Intel Xeon).", "UppASD, classical Heisenberg Monte Carlo temperature scan with the model's ground state and spin waves (1 spin and 153 couplings per cell, supercells of some thousands of spins): 2.4 min on 2 vCPUs (Intel Xeon).", "Together these used 45 vCPU-minutes."]}}